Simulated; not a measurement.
{"step": "SiHBr2* → SiHBr* + Br*", "face": "W(110)", "about": "Part of a network of reactions for the thermal atomic layer deposition of W on itself. The slab was cut from the crystal at rev-vdW-DF2's lattice (a = 3.172 Å), and is 6.7 Å thick, with its lowest 50% of atoms held. In rev-vdW-DF2's tests of this slab with Cl, CO and an adatom, a finer k-mesh than the energies' moved an energy of adsorption by up to 0.04 eV (2.1%), a wider cell (where the site was the same) by 0.010 eV (0.5%), and more held layers by 0.02 eV (0.8%), where the percentages are of those energies' mean size.", "method": "Plane-wave PAW DFT in our DFT code. rev-vdW-DF2 made the structures and vibrations, from starts that learned potentials proposed, and r²SCAN+rVV10, optB88-vdW and RPBE are single points on those structures. optB88-vdW is close kin to rev-vdW-DF2, so their agreement shows little, and RPBE has no dispersion, so it binds large fragments too weakly. A star marks what is adsorbed. Each fragment is alone in its cell on a clean face, where a film that grows is crowded and rough. Energies are electronic, with no zero-point energy unless they say so. The slab is W64, with its lowest 32 atoms held, in a cell of 1.14 nm² by 25 Å, with a dipole correction. Its k-mesh is 3×3 for structures and 3×3 for energies, which are extrapolated from a Gaussian smearing of 0.2 eV. Each energy had a search for lower electronic states. rev-vdW-DF2's also tested for a magnet, and the other methods have spin only where it found one. Wavenumbers are with the slab held still, so by the reduced mass the stretch of a bond to one of its atoms is too low, by up to about half where that atom is much the lighter. Reactants and products are each at their lowest found, and apart, from runs that aren't among those timed here. Atoms count as bonded within 1.22 times the sum of their covalent radii plus 0.1 Å, and hollows of different stacking aren't told apart.", "search": "The learned potential PET-MAD began 18 scans and 40 guesses with the bonds half made, and refined the lowest, which it also tried at 24 other places. Another learned potential climbed from 32 copies of the lowest tops. DFT tried 2 of the lowest paths, and a lower one may exist. Moves between sites and conformers are taken to be faster than the step. One calculator jumped between all these structures, which is the likely cause of any warning on its trajectory's energy.", "known_errors": ["Against 15 barriers of small molecules on Ru, Rh, Ir and NiAl, derived from measurements (three are those of functionals that match molecular beams, one of them RPBE), the mean absolute error was 0.41 eV (46% of the mean size) in rev-vdW-DF2, 0.50 (55%) in r²SCAN+rVV10, 0.35 (39%) in optB88-vdW and 0.16 (18%) in RPBE. On average rev-vdW-DF2 put the 7 from the gas 0.56 eV (77%) too low, the 5 splittings on the surface 0.29 eV (31%) too low and the 3 recombinations 0.28 eV (22%) too high. In rev-vdW-DF2, 29 differences between them of over 0.2 eV (0.87 on average) were 58% off, and 86% had the right sign. So rev-vdW-DF2 missed our pass mark (0.2 eV and 25%, with differences under 50% off and 85% right in sign). RPBE met it. Trends between faces are barely tested. No measured case had a halogen, a precursor or a large ligand, or was on Mo or a silicide.", "A random 162 steps were searched again on PET-MAD alone, about three times as hard and from another seed. In rev-vdW-DF2 its top was over 0.1 eV lower (about 14% of a typical barrier) in 24, and that much higher in 11. Only 10 of the lower ones were converged saddles that lead to the products, and those were at most 0.5 eV lower.", "As a test of the program alone, VASP made r²SCAN+rVV10 single points on the same structures for 1099 steps of smaller fragments without spin. Its barriers differed from our DFT code's by a mean 0.004 eV (0.6% of their mean size), and by at most 0.03."], "outcome": "The top is a saddle that was converged on DFT's forces, with a negative curvature along its mode. DFT relaxations from its two sides gave the structures before and after it. Those could stop at 0.05 eV/Å, so either may be a shelf and no true minimum.", "top_above_the_reactants_eV": {"rev-vdW-DF2": 0.0, "r²SCAN+rVV10": 0.0, "optB88-vdW": 0.0, "RPBE": 0.01, "range": "0.01 eV, of values near zero (0.00 eV without RPBE)"}, "reaction_energy_eV": {"rev-vdW-DF2": -1.1, "r²SCAN+rVV10": -1.3, "optB88-vdW": -1.02, "RPBE": -1.07, "range": "0.28 eV, 25% of their mean size (0.28 eV without RPBE)", "signs": "agree"}, "rates": {"about": "By transition-state theory, at kT/h over the highest in free energy of the top and the two sides, with no tunnelling, diffusion or count of equivalent paths. Where two fragments meet, a constant is per site, and is to be multiplied by both coverages. The adsorbate's atoms vibrate harmonically on a rigid slab, with imaginary modes and those under 50 cm⁻¹ raised to that, which understates the entropy of what is loosely bound.", "°C": [200, 300, 400], "forward": {"rev-vdW-DF2_zero_point_change_to_the_top_eV": -0.01, "rev-vdW-DF2_prefactor_over_the_top_at_300_°C_per_s": "1.6e+12", "log10_rate_constant_per_s": {"rev-vdW-DF2": [12.3, 12.3, 12.3], "r²SCAN+rVV10": [12.2, 12.3, 12.3], "optB88-vdW": [12.2, 12.2, 12.2], "RPBE": [12.1, 12.1, 12.2], "range": [0.2, 0.2, 0.1], "range_without_RPBE": [0.1, 0.1, 0.1]}}, "backward": {"rev-vdW-DF2_zero_point_change_to_the_top_eV": 0.01, "rev-vdW-DF2_prefactor_over_the_top_at_300_°C_per_s": "1.5e+12", "log10_rate_constant_per_s": {"rev-vdW-DF2": [0.3, 2.4, 3.8], "r²SCAN+rVV10": [-1.9, 0.6, 2.3], "optB88-vdW": [1.2, 3.1, 4.4], "RPBE": [0.5, 2.5, 3.9], "range": [3.1, 2.5, 2.1], "range_without_RPBE": [3.1, 2.5, 2.1]}}}, "in_rev-vdW-DF2": {"apart": {"SiHBr2*": "Si to 2 W; H to 1 W; Br to 1 W", "Br*": "Br to 3 W", "SiHBr*": "Si to 4 W; H to 1 W"}, "along_the_path": {"before": {"eV_against_the_top_on_the_structures_mesh": 0.0, "parting_Br1–Si2_Å": 2.47, "bonded": "Br to 1 W; Si to 2 W; H to 1 W"}, "top": {"eV_against_the_top_on_the_structures_mesh": 0.0, "parting_Br1–Si2_Å": 2.51, "bonded": "Br to 1 W; Si to 2 W; H to 1 W"}, "after": {"eV_against_the_top_on_the_structures_mesh": -1.12, "parting_Br1–Si2_Å": 4.79, "bonded": "Br to 3 W; Si to 4 W; H to 1 W"}}, "at_the_top": {"bonds_to_the_slab_Å": {"Br1–W(s)": [2.68], "Si2–W(s)": [2.44, 2.6], "H3–W(s)": [1.87]}, "own_bonds_Å": {"Br1–Si2": 2.51, "Si2–H3": 1.68, "Si2–Br4": 2.25}, "bader_charge_e": -0.57, "bader_charges_e": {"Br1": -0.52, "Si2": 1.13, "H3": -0.56, "Br4": -0.63}, "work_function_eV": {"clean": 5.02, "with_it": 5.05}, "d_band_centre_of_the_bonded_atoms_when_clean_eV": 0.0, "largest_move_of_a_slab_atom_Å": 0.07, "wavenumbers_cm-1": "15i 31 41 82 102 140 206 237 458 506 1194 1472", "structure_Å": "Br1 0.00 0.00 2.67; Si2 -2.27 -0.90 2.09; H3 -2.90 0.64 1.91; Br4 -3.20 -1.20 4.12; W(s) -0.15 0.54 0.05; W(s) -2.94 0.56 0.05; W(s) -2.00 -2.13 0.00"}}, "run_times": ["a search for a fragment's poses with the learned potential PET-MAD (68 atoms): 663 s on 16 vCPUs (Intel Xeon).", "a search for a step's saddles with the learned potential PET-MAD (68 atoms): 641 s on 16 vCPUs (Intel Xeon).", "rev-vdW-DF2 search for a saddle and its ends in our DFT code, with the learned potential PET-MAD choosing the steps, 2 runs (68 atoms): 1,059 to 1,096 s each on 16 vCPUs (AMD EPYC).", "rev-vdW-DF2 relaxation of a slab in our DFT code (64 atoms): 78 s on 16 vCPUs (Intel Xeon).", "rev-vdW-DF2 single point on a slab in our DFT code, with a search for lower electronic states, 3 runs (64 to 68 atoms): 122 to 322 s each on 16 vCPUs (AMD EPYC, Intel Xeon).", "r²SCAN+rVV10 single point on a slab in our DFT code, with a search for lower electronic states, 2 runs (64 to 68 atoms): 151 to 650 s each on 16 vCPUs (AMD EPYC, Intel Xeon).", "optB88-vdW single point on a slab in our DFT code, with a search for lower electronic states, 2 runs (64 to 68 atoms): 45 to 93 s each on 16 vCPUs (AMD EPYC).", "RPBE single point on a slab in our DFT code, with a search for lower electronic states, 2 runs (64 to 68 atoms): 29 to 62 s each on 16 vCPUs (AMD EPYC).", "searches for saddles and their ends with a learned potential, and not DFT (68 atoms): 20 s on one shared H100.", "rev-vdW-DF2 force constants of an adsorbate by finite differences in our DFT code (68 atoms): 1,205 s on 16 vCPUs (Intel Xeon)."]}